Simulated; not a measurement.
{"material": "Cr(110) on N-ended TaN(0001) (tungsten carbide structure)", "family": "metal films on conducting carbides and nitrides", "design": {"metal": "Cr(110)", "substrate": "theta-TaN(0001):N"}, "interface": "Cr(110) on N-ended TaN(0001) (tungsten carbide structure)", "metal_structure": "bcc", "model": "A clean film on a clean face, at 0 K. It is strained to a common cell with at least six of its atoms to a layer, and never to a smaller one or a multiple of that, even where the two lattices match, so it usually meets the face at many different sites. The work of adhesion is the work to part them, or twice the metal's surface energy if that is less. The contact angle follows from it by the Young–Dupré equation.", "method": "r²SCAN+rVV10 with PAW at 450 eV, in our DFT code. The learned potential PET-MAD searched for the face's reconstruction and the film's placing, and DFT relaxed the lowest that it found, with the ceramic's lower half held and the film's outer layers rigid. There is no dipole correction. Each material's crystal and surface energy, and an insulator's band edges, were calculated once beforehand, and aren't among this design's timed runs.", "check_against_measurements": {"summary": "The work of adhesion was compared with published wetting, mostly read at second hand (Samsonov 1980, Xiao 1996, Nicholas 1998, Frage 2002, and others). Nearly all is of liquid drops, whose works were divided by 0.78, the median ratio of the liquids' measured tensions to the calculated surface energies. Only six pairs on these crystals were scored, too few for a verdict. Changes between Ag, Cu, Co and Ni on TiN were 0.89 J/m² off, against 1.68 for predicting none. The one change of substrate was 2.7 J/m² off, against a single doubtful angle for Co on ZrN, so the least change is supported only for a change of metal. On TiN and TiC, Ag, Cu, Co and Sn came out 0.5 to 1.2 J/m² too high. Pairs that reacted in the laboratory or were disputed were left out, though some are allowed here, such as Co on TiC. The angle was not scored, and the height is unchecked. Those six are all on the rock salt structure. Two that were found later, Cu on Mo₂C and Ag on Ti₂SnC, were missed by 0.1 and 0.2 J/m². The second was calculated to wet fully, so its value is just twice silver's surface energy. The other structures are unchecked, as are films of Sb, Bi and compounds.", "properties": {"work of adhesion": {"bar": "missed, with an error in a change of 1.30 J/m² where at most 0.45 was allowed, on 4 independent changes where 8 were needed", "least_change_taken_as_resolved": "1.5 J/m²"}}}, "warnings": ["This face's ending names its highest atoms, or an ionic crystal's highest cation, which needn't make up its whole outer plane.", "This method makes chromium far too magnetic, with 2.4 to 2.8 μB inside test films and a lattice constant of 2.945 Å in our DFT code, and 2.7 μB and 2.950 Å for the crystal in VASP, against a measured 0.62 μB and 2.884 Å (as quoted by Harris-Lee et al. 2021, arXiv:2103.02532). Held nonmagnetic, in cells of other strains, its surface energy was a quarter higher, and its work to part about 0.1 J/m² higher on three oxides and 1.0 higher on one nitride. So its values needn't be real chromium's.", "The pair was screened for reactions by a potential with no spin, which can miss this metal's."], "work_of_adhesion_J_per_m2": 5.6, "work_to_part_J_per_m2": 5.6, "work_to_part_before_sides_relax_J_per_m2": 7.98, "work_to_part_by_PET_MAD_J_per_m2": 5.26, "contact_angle_degrees": 38, "metal_surface_energy_J_per_m2": 3.13, "ceramic_surface_energy_mean_of_both_faces_J_per_m2": 4.51, "first_layer_above_highest_ceramic_atom_angstrom": 1.34, "first_layer_to_nearest_ceramic_atom": {"Cr–Ta": {"least_angstrom": 2.75, "mean_angstrom": 3.02}, "Cr–N": {"least_angstrom": 1.88, "mean_angstrom": 1.95}}, "in_the_top_angstrom_of_a_cell_of_the_bare_face": "1 N", "area_angstrom2": 74.3, "film_principal_strains": [0.0153, -0.0052], "angle_as_laid_between_film_shortest_in_plane_bond_and_face_shortest_repeat_degrees": 19.1, "k_mesh": [5, 2, 1], "crystals": ["TaN is indexed in P-6m2, with a = 2.930 Å, c = 2.880 Å, as DFT relaxed it. It started from the Crystallography Open Database's entry 1538016, which PET-MAD relaxed first."], "structure_relaxed_by_PET_MAD": {"cell_angstrom": [[-4.395, -2.537, 0.0], [7.325, -12.686, 0.0], [0.0, 0.0, 25.54]], "elements": ["Ta", "Ta", "Ta", "Ta", "Ta", "Ta", "Ta", "Ta", "Ta", "Ta", "N", "N", "N", "N", "N", "N", "N", "N", "N", "N", "Ta", "Ta", "Ta", "Ta", "Ta", "Ta", "Ta", "Ta", "Ta", "Ta", "N", "N", "N", "N", "N", "N", "N", "N", "N", "N", "Ta", "Ta", "Ta", "Ta", "Ta", "Ta", "Ta", "Ta", "Ta", "Ta", "N", "N", "N", "N", "N", "N", "N", "N", "N", "N", "Cr", "Cr", "Cr", "Cr", "Cr", "Cr", "Cr", "Cr", "Cr", "Cr", "Cr", "Cr", "Cr", "Cr", "Cr", "Cr", "Cr", "Cr", "Cr", "Cr", "Cr", "Cr", "Cr", "Cr", "Cr", "Cr", "Cr", "Cr", "Cr", "Cr", "Cr", "Cr", "Cr", "Cr", "Cr", "Cr", "Cr", "Cr", "Cr", "Cr", "Cr", "Cr", "Cr", "Cr", "Cr", "Cr", "Cr", "Cr"], "positions_angstrom": [[4.399, -12.69, 5.5], [1.469, -12.69, 5.5], [2.934, -10.152, 5.5], [0.004, -10.152, 5.5], [1.469, -7.615, 5.5], [-1.46, -7.615, 5.5], [0.004, -5.078, 5.5], [-2.925, -5.078, 5.5], [-1.46, -2.54, 5.5], [-4.39, -2.54, 5.5], [1.464, -10.994, 6.962], [2.929, -8.457, 6.962], [-0.0, -8.457, 6.962], [1.464, -5.92, 6.962], [-1.465, -5.92, 6.962], [-0.0, -3.382, 6.962], [-2.93, -3.382, 6.962], [5.859, -13.532, 6.962], [2.929, -13.532, 6.962], [4.394, -10.994, 6.962], [4.395, -12.686, 8.377], [5.86, -10.149, 8.377], [2.93, -10.149, 8.377], [4.395, -7.612, 8.377], [1.465, -7.612, 8.377], [2.93, -5.075, 8.377], [-0.0, -5.075, 8.377], [1.465, -2.537, 8.377], [-1.465, -2.537, 8.377], [0.0, 0.0, 8.377], [1.474, -10.996, 9.808], [2.931, -8.465, 9.792], [0.001, -8.449, 9.788], [1.461, -5.917, 9.784], [-1.474, -5.916, 9.822], [0.009, -3.384, 9.808], [-2.929, -3.39, 9.792], [-1.464, -0.838, 9.788], [2.926, -13.529, 9.784], [4.385, -10.99, 9.822], [4.387, -12.685, 11.277], [1.448, -12.688, 11.281], [2.926, -10.147, 11.314], [0.014, -10.14, 11.231], [1.472, -7.615, 11.27], [-1.472, -7.61, 11.277], [-0.017, -5.076, 11.281], [-2.933, -5.072, 11.314], [-1.451, -2.528, 11.231], [-4.388, -2.54, 11.27], [1.407, -11.011, 12.65], [3.009, -8.384, 12.505], [0.007, -8.491, 12.535], [1.436, -5.927, 12.454], [-1.467, -5.945, 12.665], [-0.058, -3.399, 12.65], [-2.85, -3.309, 12.505], [-1.458, -0.879, 12.535], [2.901, -13.539, 12.454], [4.393, -11.02, 12.665], [3.832, -16.196, 14.243], [0.924, -14.958, 14.039], [2.151, -19.969, 14.115], [7.337, -22.596, 13.962], [4.795, -21.212, 14.22], [5.734, -26.322, 14.098], [1.477, -17.522, 13.962], [3.33, -13.6, 14.22], [4.269, -18.71, 14.098], [5.297, -23.808, 14.243], [6.783, -20.033, 14.039], [8.011, -25.043, 14.115], [2.92, -18.084, 16.023], [0.278, -16.835, 16.07], [5.611, -19.352, 16.082], [6.617, -24.439, 16.005], [3.877, -23.183, 16.018], [9.252, -25.698, 15.977], [2.412, -15.571, 16.018], [7.076, -26.964, 16.082], [5.152, -16.827, 16.005], [6.137, -21.91, 16.07], [3.393, -20.624, 15.977], [8.78, -23.159, 16.023], [3.785, -16.192, 17.957], [1.1, -14.924, 17.957], [2.076, -19.998, 17.957], [7.448, -22.536, 17.957], [4.762, -21.267, 17.957], [5.738, -26.341, 17.957], [1.588, -17.461, 17.957], [3.297, -13.655, 17.957], [4.274, -18.73, 17.957], [5.25, -23.804, 17.957], [6.959, -19.998, 17.957], [7.936, -25.073, 17.957], [2.931, -18.095, 20.04], [0.245, -16.826, 20.04], [5.616, -19.364, 20.04], [6.593, -24.438, 20.04], [3.907, -23.17, 20.04], [9.279, -25.707, 20.04], [2.442, -15.558, 20.04], [7.081, -26.976, 20.04], [5.128, -16.826, 20.04], [6.105, -21.901, 20.04], [3.419, -20.632, 20.04], [8.79, -23.17, 20.04]]}, "structure_relaxed_by_DFT": {"cell_angstrom": [[-4.395, -2.537, 0.0], [7.325, -12.686, 0.0], [0.0, 0.0, 25.54]], "elements": ["Ta", "Ta", "Ta", "Ta", "Ta", "Ta", "Ta", "Ta", "Ta", "Ta", "N", "N", "N", "N", "N", "N", "N", "N", "N", "N", "Ta", "Ta", "Ta", "Ta", "Ta", "Ta", "Ta", "Ta", "Ta", "Ta", "N", "N", "N", "N", "N", "N", "N", "N", "N", "N", "Ta", "Ta", "Ta", "Ta", "Ta", "Ta", "Ta", "Ta", "Ta", "Ta", "N", "N", "N", "N", "N", "N", "N", "N", "N", "N", "Cr", "Cr", "Cr", "Cr", "Cr", "Cr", "Cr", "Cr", "Cr", "Cr", "Cr", "Cr", "Cr", "Cr", "Cr", "Cr", "Cr", "Cr", "Cr", "Cr", "Cr", "Cr", "Cr", "Cr", "Cr", "Cr", "Cr", "Cr", "Cr", "Cr", "Cr", "Cr", "Cr", "Cr", "Cr", "Cr", "Cr", "Cr", "Cr", "Cr", "Cr", "Cr", "Cr", "Cr", "Cr", "Cr", "Cr", "Cr"], "positions_angstrom": [[4.399, -12.69, 5.5], [1.469, -12.69, 5.5], [2.934, -10.152, 5.5], [0.004, -10.152, 5.5], [1.469, -7.615, 5.5], [-1.46, -7.615, 5.5], [0.004, -5.078, 5.5], [-2.925, -5.078, 5.5], [-1.46, -2.54, 5.5], [-4.39, -2.54, 5.5], [1.464, -10.994, 6.962], [2.929, -8.457, 6.962], [-0.0, -8.457, 6.962], [1.464, -5.92, 6.962], [-1.465, -5.92, 6.962], [-0.0, -3.382, 6.962], [-2.93, -3.382, 6.962], [5.859, -13.532, 6.962], [2.929, -13.532, 6.962], [4.394, -10.994, 6.962], [4.395, -12.686, 8.377], [5.86, -10.149, 8.377], [2.93, -10.149, 8.377], [4.395, -7.612, 8.377], [1.465, -7.612, 8.377], [2.93, -5.075, 8.377], [0.0, -5.075, 8.377], [1.465, -2.537, 8.377], [-1.465, -2.537, 8.377], [0.0, 0.0, 8.377], [1.47, -10.996, 9.805], [2.922, -8.457, 9.808], [0.006, -8.458, 9.797], [1.461, -5.917, 9.803], [-1.469, -5.916, 9.807], [0.005, -3.384, 9.805], [-2.938, -3.382, 9.808], [-1.459, -0.846, 9.797], [2.926, -13.529, 9.803], [4.391, -10.99, 9.807], [4.397, -12.687, 11.249], [1.448, -12.678, 11.275], [2.923, -10.146, 11.286], [0.003, -10.158, 11.231], [1.461, -7.595, 11.295], [-1.463, -7.612, 11.249], [-0.017, -5.066, 11.275], [-2.936, -5.071, 11.286], [-1.462, -2.546, 11.231], [-4.399, -2.521, 11.295], [1.373, -10.968, 12.742], [2.979, -8.419, 12.532], [-0.023, -8.559, 12.555], [1.464, -5.829, 12.518], [-1.458, -6.003, 12.622], [-0.092, -3.356, 12.742], [-2.881, -3.344, 12.532], [-1.488, -0.947, 12.555], [2.929, -13.44, 12.518], [4.402, -11.078, 12.622], [3.554, -16.669, 14.1], [0.93, -15.154, 14.075], [2.006, -20.166, 14.163], [7.128, -22.789, 13.974], [4.54, -21.665, 14.293], [5.82, -26.846, 13.893], [1.268, -17.714, 13.974], [3.075, -14.054, 14.293], [4.355, -19.234, 13.893], [5.019, -24.281, 14.1], [6.79, -20.229, 14.075], [7.866, -25.24, 14.163], [2.75, -18.408, 16.18], [0.075, -17.171, 16.181], [5.451, -19.667, 16.181], [6.411, -24.766, 16.123], [3.709, -23.527, 16.185], [9.1, -26.004, 16.186], [2.244, -15.915, 16.185], [6.916, -27.279, 16.181], [4.946, -17.154, 16.123], [5.935, -22.245, 16.181], [3.24, -20.929, 16.186], [8.61, -23.483, 16.18], [3.604, -16.515, 18.255], [0.918, -15.246, 18.255], [1.895, -20.321, 18.255], [7.266, -22.858, 18.255], [4.581, -21.589, 18.255], [5.557, -26.664, 18.255], [1.407, -17.783, 18.255], [3.116, -13.977, 18.255], [4.092, -19.052, 18.255], [5.069, -24.127, 18.255], [6.778, -20.321, 18.255], [7.755, -25.395, 18.255], [2.75, -18.418, 20.337], [0.064, -17.149, 20.337], [5.435, -19.686, 20.337], [6.412, -24.761, 20.337], [3.726, -23.492, 20.337], [9.098, -26.03, 20.337], [2.261, -15.88, 20.337], [6.9, -27.298, 20.337], [4.947, -17.149, 20.337], [5.924, -22.224, 20.337], [3.238, -20.955, 20.337], [8.609, -23.492, 20.337]]}, "notes_on_the_results": {"warnings": ["The ceramic's highest atom, from which the height is taken, is one N that stands 0.36 Å higher than the top of the bare face. It needn't have risen alone."]}, "run_times": ["search of a film's placings with PET-MAD (108 atoms): 66 s on 16 vCPUs (AMD EPYC).", "r²SCAN+rVV10 relaxation of a slab in our DFT code (108 atoms): 3,047 s on 60 vCPUs (AMD EPYC).", "r²SCAN+rVV10 relaxation of a slab in our DFT code, 5 runs (48 to 60 atoms): 37 to 669 s each on 16 vCPUs (AMD EPYC, Intel Xeon)."]}